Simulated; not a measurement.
{"formula": "BaFe2Si2O7", "space_group": "P2_1/c", "property": "band gap", "method": {"name": "HSE06, without phonons or spin–orbit coupling", "program": "dft", "known_error": "In our tests on 44 magnetic insulators of 3d metals, HSE06 missed the measured gap, mostly an edge of absorption, by 0.7 eV on average, and was usually too wide."}, "notes": ["The least direct gap is taken within one spin.", "Excitations within a partly filled d shell can absorb light far below this gap.", "Coordinates of k are in the reciprocal axes of the conventional cell.", "The remaining notes are on the crystal's structure and ground state.", "r²SCAN+U can choose the wrong magnetic order, or give one to a crystal that really has none."], "values": {"band_gap_eV": 3.33, "gap_type": "between opposite spins", "valence_top_at": "zone-boundary point k = (0.5, 0, 0)", "conduction_bottom_at": "Γ", "least_direct_gap_eV": 3.42, "least_direct_gap_at": "Γ", "sizes_of_the_largest_moments_within_atomic_spheres_μB": {"Fe": 3.38}}, "structure": {"cell": {"a": 7.519, "b": 13.752, "c": 7.115, "beta": 118.43}, "sites": [["Ba", "4e", 0.0135, 0.1446, 0.207], ["Fe", "4e", 0.461, 0.0038, 0.2067], ["Fe", "4e", 0.4961, 0.7433, 0.3046], ["Si", "4e", 0.2235, 0.1076, 0.7967], ["Si", "4e", 0.2219, 0.6161, 0.8794], ["O", "4e", 0.0103, 0.6213, 0.9015], ["O", "4e", 0.2187, 0.5163, 0.7616], ["O", "4e", 0.2237, 0.7107, 0.7421], ["O", "4e", 0.2452, 0.1848, 0.9789], ["O", "4e", 0.2733, -0.0034, 0.8851], ["O", "4e", 0.3739, 0.1283, 0.6954], ["O", "4e", 0.4114, 0.6229, 0.1195]], "relaxed_in": "r²SCAN+U (U = 2.5 eV on Fe)", "starting_structure": "a calculated one from the Materials Project"}, "ground_state": {"method": "r²SCAN+U", "program": "dft", "energy_above_hull_meV_per_atom": 0, "band_gap_eV": 2.78, "magnetic_order": "ferrimagnetic"}, "notes_on_the_results": {"notes": ["The valence top is in the spin of the positive moments, and the conduction bottom in the other.", "The remaining notes are on the crystal's structure and ground state.", "Its opposed Fe moments are equal, as in an antiferromagnet, and it counts as ferrimagnetic only because no symmetry relates their sites."]}, "run_times": {"this_property": ["HSE06 single point with band energies (48 atoms, 12 k-points, bands at 6 k-points, spin-polarised): 2.1 min on 32 vCPUs (Intel Xeon)."]}}